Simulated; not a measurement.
{"formula": "Pd2Au2In3", "space_group": "Cmmm", "property": "Bader charges", "method": {"name": "r²SCAN, with Bader's analysis of the density", "program": "our DFT code", "known_error": "In our tests on over 100 crystals, our DFT code's and VASP's mean charges of an element differed by 0.01 e in the median, and by about 0.3 e at most, in perchlorates, where our DFT code's match a calculation with all the electrons."}, "notes": ["Sites are numbered by element in the order of the structure's list, and are given only where an element's atoms differ by 0.05 e or more.", "A Bader charge is not an oxidation state: in a salt it's usually smaller, and in an alloy it also counts how the atoms share the space.", "Our own script averages the atoms' charges, and gives any maximum of the density on a bond between two like atoms of a non-metal or metalloid to those atoms.", "Electrons between the atoms, as in an electride, count as an atom's unless the density has a maximum there.", "The values leave out spin–orbit coupling."], "values": {"mean_charges_e": {"Pd": -0.58, "Au": -0.46, "In": 0.7}, "charges_of_unlike_sites_e": {"In1": 0.62, "In2": 0.74}, "mean_basin_volumes_Å3": {"Pd": 18.6, "Au": 21.9, "In": 16.3}}, "structure": {"cell": {"a": 3.453, "b": 23.299, "c": 3.233}, "sites": [["Pd", "4i", 0, 0.0672, 0], ["Au", "4i", 0, 0.2039, 0], ["In", "2c", 0.5, 0, 0.5], ["In", "4j", 0, 0.3635, 0.5]], "relaxed_in": "r²SCAN", "starting_structure": "a calculated one from the Alexandria database"}, "ground_state": {"method": "r²SCAN", "program": "our DFT code", "energy_above_hull_meV_per_atom": 75, "magnetic_order": "none"}, "run_times": {"this_property": ["Our DFT code, r²SCAN single point with Bader charges (7 atoms, 720 k-points): 51 s on 4 vCPUs (Intel Xeon)."]}}